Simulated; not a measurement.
{"material": "CuAu(101) on TaC(110) (rock salt structure)", "family": "metal films on conducting carbides and nitrides", "design": {"metal": "CuAu(101)", "substrate": "TaC(110)"}, "interface": "CuAu(101) on TaC(110) (rock salt structure)", "metal_structure": "L1₀", "model": "A clean film on a clean face, at 0 K. It is strained to a common cell with at least six of its atoms to a layer, and never to a smaller one or a multiple of that, even where the two lattices match, so it usually meets the face at many different sites. The work of adhesion is the work to part them, or twice the metal's surface energy if that is less. The contact angle follows from it by the Young–Dupré equation.", "method": "r²SCAN+rVV10 with PAW at 450 eV, in the DFT code. The learned potential PET-MAD searched for the face's reconstruction and the film's placing, and DFT relaxed the lowest that it found, with the ceramic's lower half held and the film's outer layers rigid. There is no dipole correction. Each material's crystal and surface energy, and an insulator's band edges, were calculated once beforehand, and aren't among this design's timed runs.", "check_against_measurements": {"summary": "The work of adhesion was compared with published wetting, mostly read at second hand (Samsonov 1980, Xiao 1996, Nicholas 1998, Frage 2002, and others). Nearly all is of liquid drops, whose works were divided by 0.78, the median ratio of the liquids' measured tensions to the calculated surface energies. Only six pairs on these crystals were scored, too few for a verdict. Changes between Ag, Cu, Co and Ni on TiN were 0.89 J/m² off, against 1.68 for predicting none. The one change of substrate was 2.7 J/m² off, against a single doubtful angle for Co on ZrN, so the least change is supported only for a change of metal. On TiN and TiC, Ag, Cu, Co and Sn came out 0.5 to 1.2 J/m² too high. Pairs that reacted in the laboratory or were disputed were left out, though some are allowed here, such as Co on TiC. The angle was not scored, and the height is unchecked. Those six are all on the rock salt structure. Two that were found later, Cu on Mo₂C and Ag on Ti₂SnC, were missed by 0.1 and 0.2 J/m². The second was calculated to wet fully, so its value is just twice silver's surface energy. The other structures are unchecked, as are films of Sb, Bi and compounds.", "properties": {"work of adhesion": {"bar": "missed, with an error in a change of 1.30 J/m² where at most 0.45 was allowed, on 4 independent changes where 8 were needed", "least_change_taken_as_resolved": "1.5 J/m²"}}}, "known_limit": "The work to part is the strained film's, while the metal's surface energy is the unstrained one. The contact angle, the cap on the work of adhesion and any interface energy therefore mix the two, and may be biased where the strain changes the film's area by over 5%, as it does in this cell. The size of that bias wasn't calculated.", "warnings": ["The film is perfectly ordered, and none of its elements is let gather at a face. Its contact angle is only formal."], "work_of_adhesion_J_per_m2": 2.81, "work_to_part_J_per_m2": 3.67, "work_to_part_before_sides_relax_J_per_m2": 4.4, "work_to_part_by_PET_MAD_J_per_m2": 3.07, "given_back_as_sides_relax_J_per_m2": {"film": 0.62, "ceramic": 0.11}, "contact_angle_degrees": 0, "metal_surface_energy_J_per_m2": 1.41, "ceramic_surface_energy_mean_of_both_faces_J_per_m2": 3.75, "first_layer_above_highest_ceramic_atom_angstrom": 2.05, "first_layer_to_nearest_ceramic_atom": {"Au–C": {"least_angstrom": 3.4, "mean_angstrom": 3.49, "film_atoms": 7, "film_atoms_near_the_least": 7, "near_means_within_angstrom": 0.35}, "Au–Ta": {"least_angstrom": 2.7, "mean_angstrom": 2.78, "film_atoms": 7, "film_atoms_near_the_least": 7, "near_means_within_angstrom": 0.35}, "Cu–C": {"least_angstrom": 1.95, "mean_angstrom": 1.97, "film_atoms": 7, "film_atoms_near_the_least": 7, "near_means_within_angstrom": 0.35}, "Cu–Ta": {"least_angstrom": 2.86, "mean_angstrom": 2.94, "film_atoms": 7, "film_atoms_near_the_least": 7, "near_means_within_angstrom": 0.35}}, "in_the_top_angstrom_of_a_cell_of_the_bare_face": "1 C and 1 Ta", "area_angstrom2": 84.2, "film_principal_strains": [-0.0181, -0.0512], "angle_as_laid_between_film_shortest_in_plane_bond_and_face_shortest_repeat_degrees": 58.8, "k_mesh": [6, 2, 1], "crystals": ["CuAu is indexed in P4/mmm, with a = 2.845 Å, c = 3.533 Å, as DFT relaxed it. It started from the Crystallography Open Database's entry 9004223, which PET-MAD relaxed first."], "structure_relaxed_by_PET_MAD": {"cell_angstrom": [[0.0, 4.454, 0.0], [-18.898, 0.0, 0.0], [0.0, 0.0, 28.089]], "elements": ["C", "C", "C", "C", "C", "C", "Ta", "Ta", "Ta", "Ta", "Ta", "Ta", "C", "C", "C", "C", "C", "C", "Ta", "Ta", "Ta", "Ta", "Ta", "Ta", "C", "C", "C", "C", "C", "C", "Ta", "Ta", "Ta", "Ta", "Ta", "Ta", "C", "C", "C", "C", "C", "C", "Ta", "Ta", "Ta", "Ta", "Ta", "Ta", "C", "C", "C", "C", "C", "C", "Ta", "Ta", "Ta", "Ta", "Ta", "Ta", "C", "C", "C", "C", "C", "C", "Ta", "Ta", "Ta", "Ta", "Ta", "Ta", "Cu", "Cu", "Cu", "Cu", "Cu", "Cu", "Cu", "Au", "Au", "Au", "Au", "Au", "Au", "Au", "Cu", "Cu", "Cu", "Cu", "Cu", "Cu", "Cu", "Au", "Au", "Au", "Au", "Au", "Au", "Au", "Cu", "Cu", "Cu", "Cu", "Cu", "Cu", "Cu", "Au", "Au", "Au", "Au", "Au", "Au", "Au", "Cu", "Cu", "Cu", "Cu", "Cu", "Cu", "Cu", "Au", "Au", "Au", "Au", "Au", "Au", "Au"], "positions_angstrom": [[-15.748, 2.229, 5.5], [-12.598, 2.229, 5.5], [-9.448, 2.229, 5.5], [-6.299, 2.229, 5.5], [-3.149, 2.229, 5.5], [-18.897, 2.229, 5.5], [-15.748, 0.002, 5.688], [-12.598, 0.002, 5.688], [-9.448, 0.002, 5.688], [-6.299, 0.002, 5.688], [-3.149, 0.002, 5.688], [-18.897, 0.002, 5.688], [-14.173, 0.002, 7.068], [-11.023, 0.002, 7.068], [-7.874, 0.002, 7.068], [-4.724, 0.002, 7.068], [-1.574, 0.002, 7.068], [-17.323, 0.002, 7.068], [-14.173, 2.229, 6.974], [-11.023, 2.229, 6.974], [-7.874, 2.229, 6.974], [-4.724, 2.229, 6.974], [-1.574, 2.229, 6.974], [-17.322, 2.229, 6.974], [-15.748, 2.227, 8.652], [-12.599, 2.227, 8.652], [-9.449, 2.227, 8.652], [-6.299, 2.227, 8.652], [-3.15, 2.227, 8.652], [0.0, 2.227, 8.652], [-15.748, 0.0, 8.652], [-12.599, 0.0, 8.652], [-9.449, 0.0, 8.652], [-6.299, 0.0, 8.652], [-3.15, 0.0, 8.652], [0.0, 0.0, 8.652], [-14.17, 0.002, 10.228], [-11.018, 0.002, 10.228], [-7.883, 0.001, 10.22], [-4.72, 0.001, 10.22], [-1.583, 0.002, 10.228], [-17.331, 0.002, 10.228], [-14.157, 2.23, 10.233], [-11.025, 2.23, 10.243], [-7.874, 2.228, 10.228], [-4.723, 2.228, 10.229], [-1.574, 2.229, 10.244], [-17.338, 2.23, 10.232], [-15.748, 2.229, 11.835], [-12.572, 2.228, 11.852], [-9.438, 2.226, 11.849], [-6.302, 2.225, 11.827], [-3.166, 2.226, 11.849], [-18.927, 2.228, 11.855], [-15.753, 0.002, 11.818], [-12.575, 0.002, 11.805], [-9.425, -0.0, 11.859], [-6.305, -0.001, 11.827], [-3.185, -0.0, 11.857], [-18.932, 0.002, 11.811], [-14.2, -0.002, 13.354], [-10.991, -0.003, 13.407], [-7.856, -0.003, 13.357], [-4.747, -0.003, 13.356], [-1.614, -0.002, 13.409], [-17.304, -0.001, 13.357], [-14.16, 2.233, 13.253], [-10.995, 2.228, 13.305], [-7.856, 2.226, 13.287], [-4.75, 2.226, 13.288], [-1.61, 2.228, 13.303], [-17.337, 2.232, 13.253], [-18.789, 4.475, 14.612], [-21.168, 4.478, 15.298], [-23.822, 4.477, 15.3], [-26.593, 4.477, 15.303], [-29.246, 4.478, 15.302], [-31.613, 4.482, 14.604], [-34.65, 4.488, 14.648], [-19.706, 6.7, 15.94], [-22.438, 6.703, 15.829], [-25.207, 6.703, 15.765], [-27.979, 6.704, 15.824], [-30.719, 6.704, 15.936], [-33.361, 6.7, 15.952], [-35.969, 6.705, 15.957], [-18.449, 6.677, 18.238], [-21.162, 6.674, 18.2], [-23.868, 6.671, 18.163], [-26.556, 6.67, 18.161], [-29.262, 6.672, 18.196], [-31.976, 6.676, 18.234], [-34.66, 6.676, 18.244], [-19.806, 4.428, 17.874], [-22.509, 4.429, 17.822], [-25.212, 4.428, 17.787], [-27.914, 4.428, 17.821], [-30.617, 4.427, 17.871], [-33.313, 4.426, 17.893], [-36.008, 4.427, 17.899], [-18.463, 3.788, 20.373], [-21.163, 3.788, 20.373], [-23.862, 3.788, 20.373], [-26.562, 3.788, 20.373], [-29.262, 3.788, 20.373], [-31.961, 3.788, 20.373], [-34.661, 3.788, 20.373], [-19.813, 6.015, 20.373], [-22.513, 6.015, 20.373], [-25.212, 6.015, 20.373], [-27.912, 6.015, 20.373], [-30.612, 6.015, 20.373], [-33.311, 6.015, 20.373], [-36.011, 6.015, 20.373], [-18.463, 5.54, 22.589], [-21.163, 5.54, 22.589], [-23.862, 5.54, 22.589], [-26.562, 5.54, 22.589], [-29.262, 5.54, 22.589], [-31.961, 5.54, 22.589], [-34.661, 5.54, 22.589], [-19.813, 3.313, 22.589], [-22.513, 3.313, 22.589], [-25.212, 3.313, 22.589], [-27.912, 3.313, 22.589], [-30.612, 3.313, 22.589], [-33.311, 3.313, 22.589], [-36.011, 3.313, 22.589]]}, "structure_relaxed_by_DFT": {"cell_angstrom": [[0.0, 4.454, 0.0], [-18.898, 0.0, 0.0], [0.0, 0.0, 28.089]], "elements": ["C", "C", "C", "C", "C", "C", "Ta", "Ta", "Ta", "Ta", "Ta", "Ta", "C", "C", "C", "C", "C", "C", "Ta", "Ta", "Ta", "Ta", "Ta", "Ta", "C", "C", "C", "C", "C", "C", "Ta", "Ta", "Ta", "Ta", "Ta", "Ta", "C", "C", "C", "C", "C", "C", "Ta", "Ta", "Ta", "Ta", "Ta", "Ta", "C", "C", "C", "C", "C", "C", "Ta", "Ta", "Ta", "Ta", "Ta", "Ta", "C", "C", "C", "C", "C", "C", "Ta", "Ta", "Ta", "Ta", "Ta", "Ta", "Cu", "Cu", "Cu", "Cu", "Cu", "Cu", "Cu", "Au", "Au", "Au", "Au", "Au", "Au", "Au", "Cu", "Cu", "Cu", "Cu", "Cu", "Cu", "Cu", "Au", "Au", "Au", "Au", "Au", "Au", "Au", "Cu", "Cu", "Cu", "Cu", "Cu", "Cu", "Cu", "Au", "Au", "Au", "Au", "Au", "Au", "Au", "Cu", "Cu", "Cu", "Cu", "Cu", "Cu", "Cu", "Au", "Au", "Au", "Au", "Au", "Au", "Au"], "positions_angstrom": [[-15.748, 2.229, 5.5], [-12.598, 2.229, 5.5], [-9.448, 2.229, 5.5], [-6.299, 2.229, 5.5], [-3.149, 2.229, 5.5], [-18.897, 2.229, 5.5], [-15.748, 0.002, 5.688], [-12.598, 0.002, 5.688], [-9.448, 0.002, 5.688], [-6.299, 0.002, 5.688], [-3.149, 0.002, 5.688], [-18.897, 0.002, 5.688], [-14.173, 0.002, 7.068], [-11.023, 0.002, 7.068], [-7.874, 0.002, 7.068], [-4.724, 0.002, 7.068], [-1.574, 0.002, 7.068], [-17.323, 0.002, 7.068], [-14.173, 2.229, 6.974], [-11.023, 2.229, 6.974], [-7.874, 2.229, 6.974], [-4.724, 2.229, 6.974], [-1.574, 2.229, 6.974], [-17.322, 2.229, 6.974], [-15.748, 2.227, 8.652], [-12.599, 2.227, 8.652], [-9.449, 2.227, 8.652], [-6.299, 2.227, 8.652], [-3.15, 2.227, 8.652], [0.0, 2.227, 8.652], [-15.748, 0.0, 8.652], [-12.599, 0.0, 8.652], [-9.449, 0.0, 8.652], [-6.299, 0.0, 8.652], [-3.15, 0.0, 8.652], [0.0, 0.0, 8.652], [-14.169, 0.002, 10.22], [-11.026, 0.004, 10.229], [-7.882, 0.003, 10.223], [-4.716, 0.002, 10.223], [-1.572, 0.002, 10.229], [-17.326, 0.002, 10.22], [-14.17, 2.23, 10.248], [-11.024, 2.232, 10.266], [-7.878, 2.231, 10.265], [-4.722, 2.23, 10.265], [-1.576, 2.23, 10.266], [-17.328, 2.229, 10.248], [-15.748, 2.231, 11.81], [-12.584, 2.23, 11.835], [-9.44, 2.23, 11.834], [-6.3, 2.23, 11.82], [-3.159, 2.23, 11.834], [-18.913, 2.23, 11.835], [-15.748, 0.004, 11.836], [-12.587, 0.003, 11.855], [-9.438, 0.002, 11.854], [-6.3, 0.002, 11.822], [-3.161, 0.003, 11.855], [-18.908, 0.004, 11.854], [-14.198, 0.001, 13.349], [-11.022, 0.001, 13.396], [-7.863, 0.002, 13.333], [-4.736, 0.002, 13.333], [-1.577, 0.002, 13.395], [-17.3, 0.001, 13.349], [-14.174, 2.232, 13.246], [-11.002, 2.231, 13.29], [-7.858, 2.23, 13.29], [-4.741, 2.23, 13.29], [-1.597, 2.231, 13.29], [-17.322, 2.232, 13.246], [-18.702, 4.482, 14.71], [-21.135, 4.472, 15.26], [-23.815, 4.469, 15.271], [-26.587, 4.469, 15.271], [-29.266, 4.472, 15.262], [-31.695, 4.481, 14.709], [-34.647, 4.501, 14.695], [-19.703, 6.702, 15.931], [-22.427, 6.698, 15.814], [-25.201, 6.696, 15.754], [-27.977, 6.698, 15.812], [-30.702, 6.702, 15.929], [-33.342, 6.716, 15.934], [-35.962, 6.715, 15.935], [-18.437, 6.716, 18.205], [-21.158, 6.709, 18.166], [-23.859, 6.705, 18.12], [-26.549, 6.705, 18.12], [-29.25, 6.709, 18.165], [-31.971, 6.716, 18.204], [-34.653, 6.72, 18.212], [-19.796, 4.46, 17.81], [-22.5, 4.46, 17.758], [-25.204, 4.459, 17.729], [-27.908, 4.46, 17.758], [-30.612, 4.46, 17.809], [-33.308, 4.466, 17.799], [-35.998, 4.466, 17.799], [-18.456, 3.75, 20.298], [-21.156, 3.75, 20.298], [-23.855, 3.75, 20.298], [-26.555, 3.75, 20.298], [-29.255, 3.75, 20.298], [-31.954, 3.75, 20.298], [-34.654, 3.75, 20.298], [-19.806, 5.977, 20.298], [-22.506, 5.977, 20.298], [-25.205, 5.977, 20.298], [-27.905, 5.977, 20.298], [-30.604, 5.977, 20.298], [-33.304, 5.977, 20.298], [-36.004, 5.977, 20.298], [-18.456, 5.502, 22.514], [-21.156, 5.502, 22.514], [-23.855, 5.502, 22.514], [-26.555, 5.502, 22.514], [-29.255, 5.502, 22.514], [-31.954, 5.502, 22.514], [-34.654, 5.502, 22.514], [-19.806, 3.275, 22.514], [-22.506, 3.275, 22.514], [-25.205, 3.275, 22.514], [-27.905, 3.275, 22.514], [-30.604, 3.275, 22.514], [-33.304, 3.275, 22.514], [-36.004, 3.275, 22.514]]}, "work_of_adhesion_is_capped": "The calculated work to part is larger than the metal's own work of cohesion, so the work of adhesion is the latter. The work to part is the interface's, and a margin of under about 0.1 J/m² doesn't settle which would break first.", "notes_on_the_results": {"warnings": ["In every placing that PET-MAD tried, some atom left its layer, so this interface is not abrupt."]}, "run_times": ["search of a film's placings with PET-MAD (128 atoms): 136 s on 16 vCPUs (AMD EPYC).", "r²SCAN+rVV10 relaxation of a slab, 5 runs (56 to 128 atoms): 64 to 1,880 s each on 16 vCPUs (AMD EPYC, Intel Xeon)."]}